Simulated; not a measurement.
{"formula": "Li3IBr2", "space_group": "Cc", "property": "effective masses", "method": {"name": "r²SCAN+rVV10 without spin–orbit coupling or phonons, as the bare bands' conductivity masses, averaged over each edge's carriers at 300 K", "program": "The DFT code and BoltzTraP2 26.3.1", "known_error": "We have no test on bands as narrow as its holes', whose masses depend strongly on the functional, and whose real carriers often hop as small polarons, while in our tests the electrons' masses of 12 semiconductors were 8% off HSE06's."}, "notes": ["A carrier's mass is the harmonic mean over directions.", "The distance to the next band is the least at one k-point, among the states within 0.1 eV of the edge.", "Spin–orbit coupling on its heavy atoms can change the masses markedly.", "The remaining notes are on the crystal's structure and ground state.", "The gap of a halide in r²SCAN+rVV10 is typically 25 to 35% too narrow, by our tests.", "With spin–orbit coupling a gap in r²SCAN+rVV10 is usually too narrow, so it needn't be nearer the real one than the gap without."], "structure": {"cell": {"a": 7.338, "b": 12.695, "c": 7.328, "beta": 109.45}, "sites": [["Li", "4a", 0, 0.0827, 0], ["Li", "4a", 0.031, 0.2367, 0.502], ["Li", "4a", 0.0356, 0.405, 0.0261], ["I", "4a", 0.3963, 0.0871, 0.1322], ["Br", "4a", 0.3962, 0.2541, 0.6353], ["Br", "4a", 0.3974, 0.418, 0.1345]], "relaxed_in": "r²SCAN+rVV10", "starting_structure": "a calculated one from the Alexandria database"}, "values": {"electron_mass_mₑ": 0.4, "electron_masses_by_direction_mₑ": {"at 10° from a": 0.39, "across that direction": 0.4}, "electron_density_of_states_mass_mₑ": 0.39, "effective_density_of_conduction_states_at_300_K_per_cm3": 6.1e+18, "conduction_bottom_at": "Γ", "distance_to_the_next_conduction_band_eV": 1.39, "hole_mass_mₑ": 3.0, "hole_masses_by_direction_mₑ": {"at 6° from c": 1.1, "at 6° from the normal to the bc plane": 11, "along b": 47}, "hole_density_of_states_mass_mₑ": 6.5, "effective_density_of_valence_states_at_300_K_per_cm3": 4.2e+20, "valence_top_at": "Γ", "distance_to_the_next_valence_band_eV": 0.1}, "ground_state": {"method": "r²SCAN+rVV10", "program": "dft", "energy_above_hull_meV_per_atom": 17, "magnetic_order": "none"}, "run_times": {"this_property": ["r²SCAN+rVV10 single point with band energies, 5 runs (12 atoms, 30 k-points): from 15 s (bands at 63 k-points) to 44 s (bands at 320 k-points) on 16 vCPUs (Intel Xeon), summing to 2.3 min.", "r²SCAN+rVV10 single point with band energies (12 atoms, 30 k-points, bands at 5 k-points): 29 s on 4 vCPUs (Intel Xeon).", "BoltzTraP2, band interpolation and Boltzmann transport (12 atoms, 5 bands, 587 irreducible k-points): 28 s on 4 vCPUs (AMD EPYC).", "Together these used 40 vCPU-minutes."]}}